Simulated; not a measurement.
{"formula": "Mg12RhCu6", "space_group": "Im-3", "property": "optical response and colour of a metal", "method": {"name": "r²SCAN", "program": "dft", "known_error": "In our tests on 21 metals, its reflectance near 633 nm missed the measured one by 4 percentage points in the median, but by 19 to 28 in copper, TiN and AuAl₂, and in an earlier test by 38 in VN."}, "notes": ["The spectrum is that of independent particles, without local fields or spin–orbit coupling. The free electrons' damping isn't calculated, but taken as 0.1 eV. The transitions between bands are smeared by 0.1 eV, and their lifetimes, which would smooth peaks and dips, are left out.", "A reflectance is a flat surface's at normal incidence, and the colour is that of its mirror reflection in daylight. They and ε are means over polarisations. The film is free-standing and has that mean ε, and the sunlight is AM1.5G. The sphere is far smaller than the wavelength, and a value for a range is a mean over photon energy.", "r²SCAN puts the filled d bands of Cu too high, so any transitions from them begin too low, in a true metal by some tenths of an eV.", "The lowest plasmon is taken as the first energy at which ε₁ rises through zero with an ε₂ under 2, or under 5 if that zero is sharp. The strongest peak of energy loss can lie far higher. Over 8 eV ε₁ often grazes zero, so the plasmon can be many eV wide, and another zero could have counted. Its energy hasn't been tested against measurement."], "structure": {"cell": {"a": 8.706}, "sites": [["Mg", "24g", 0, 0.1773, 0.2769], ["Rh", "2a", 0, 0, 0], ["Cu", "12e", 0.1374, 0, 0.5]], "relaxed_in": "r²SCAN", "starting_structure": "a calculated one from the Alexandria database"}, "values": {"unscreened_plasma_energy_of_free_electrons_eV": 5.24, "lowest_plasmon_eV": 11.08, "interband_onset_eV": null, "reflectance_percent": {"450 nm": 75, "550 nm": 78, "633 nm": 79, "650 nm": 80}, "permittivity_at_633_nm": {"ε1": -22, "ε2": 16}, "interband_ε2": {"0.5 eV": 56, "0.75 eV": 61, "1 eV": 63, "1.25 eV": 66, "1.5 eV": 31, "2 eV": 15, "3 eV": 6.0, "5 eV": 2.8}, "plasmonic_quality_−ε1/ε2_at_633_nm": 1.4, "colour_CIELAB": {"L*": 91, "a*": 0, "b*": 2, "C*": 2}, "sunlight_absorbed_by_an_opaque_piece_percent": 22, "daylight_through_a_10_nm_film_percent": 24, "absorption_of_a_small_sphere_in_water_um2_per_um3": {"400 to 700 nm": 13, "700 to 1350 nm": 2.1}, "mean_interband_ε2_from_800_to_2500_nm": 58}, "ground_state": {"method": "r²SCAN", "program": "dft", "energy_above_hull_meV_per_atom": 80, "magnetic_order": "none"}, "notes_on_the_results": {"notes": ["With the transitions between bands, the lowest plasmon lies at 11.08 eV, where the mean ε₁ rises through zero and ε₂, with the free electrons' part, is 0.63.", "Up to 8 eV, the mean ε₂ of the transitions between bands has a local peak of 83 at 1.1 eV. It is already over 1 at 0.3 eV, the lowest energy that is looked at, so no onset is given. A clear window, in which it stays under 1 just above the plasmon, is looked for only where the plasmon lies under 5 eV.", "The absorption of a small sphere of it in water has no strong, clear peak between 0.5 and 5 eV, but rises to 192 μm² per μm³ by 5 eV. The sphere's plasmon needs ε₁ near −3.5 and a small ε₂."]}, "run_times": {"this_property": ["r²SCAN single point with independent-particle optics (19 atoms, 6×6×6 k-mesh, 229 bands, k·p interpolation between the k-points): 3.7 min on 4 vCPUs (Intel Xeon)."]}}